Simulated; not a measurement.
{"formula": "Na2ZnBr4", "space_group": "Pnma", "property": "large polarons", "method": {"name": "r²SCAN+rVV10, by Fröhlich's model and Feynman's solution of it, from the band masses, the Born charges and the vibrations at Γ, with the response to a field in r²SCAN", "program": "dft", "known_error": "In our tests on six simple semiconductors and halides, the electrons' coupling lay within 20% of the value that follows from measurements in five (listed by Devreese, arXiv:cond-mat/0004497) and was half of it in CuCl (whose measured phonon we took from memory), and holes, edges of d or f bands and compounds of Pb, Bi or Po weren't tested."}, "notes": ["Spin–orbit coupling is left out. Where an edge is made of the levels of Br, other than s levels, it can change that carrier's mass severalfold, and the other values change with the mass.", "Masses are in electron masses, at the polar phonons' energy from each band edge, and α is the Fröhlich coupling. The model leaves out short-range forces, which can trap a carrier whatever its α.", "The remaining notes are on the crystal's structure and ground state.", "The gap of a halide in r²SCAN+rVV10 is typically 25 to 35% too narrow, by our tests."], "caution": "The crystal's structure or ground state is in some doubt; see the notes after the results.", "values": {"electron_frohlich_coupling": 2.14, "electron_polaron_binding_meV": 55, "electron_polaron_mass_m_e": 0.57, "hole_frohlich_coupling": 4.77, "hole_polaron_binding_meV": 127, "hole_polaron_mass_m_e": null, "mean_longitudinal_polar_phonon_meV": 25}, "structure": {"cell": {"a": 14.264, "b": 8.386, "c": 6.713}, "sites": [["Na", "4a", 0, 0, 0], ["Na", "4c", 0.2323, 0.25, 0.4897], ["Zn", "4c", 0.4101, 0.25, 0.9033], ["Br", "4c", 0.0671, 0.25, 0.7378], ["Br", "4c", 0.4094, 0.25, 0.258], ["Br", "8d", 0.1671, 0.5216, 0.254]], "relaxed_in": "r²SCAN+rVV10", "starting_structure": "a measured one from the Crystallography Open Database"}, "ground_state": {"method": "r²SCAN+rVV10", "program": "dft", "energy_above_hull_meV_per_atom": 0, "magnetic_order": "none"}, "notes_on_the_results": {"notes": ["ε∞ is 2.86 and ε₀ is 4.95, and 1/ε∞ − 1/ε₀, as a mean over directions, is 0.148. The longitudinal polar modes that screen most lie between 20 and 30 meV.", "Electrons, at Γ: the conductivity mass is 0.38, and α uses ⟨√m⟩² = 0.37. Summed over the polar modes, α is 2.14, and with a mean phonon of 25 meV the length √(ħ/2mω) is 20.3 Å. The polaron is bound by 54.6 meV, and its mass is 0.57.", "Holes, at Γ: the conductivity mass is 2.1, and α uses ⟨√m⟩² = 1.9, over 2 bands. Summed over the polar modes, α is 4.77, and with a mean phonon of 25 meV the length √(ħ/2mω) is 9.1 Å. The polaron is bound by 127 meV, and its mass is 9.0. With the band's anisotropy, the coupling adds to the polaron's mass, to first order, as α = 5.77 would in a round band. The bands' mixing, which is left out, would make the polaron heavier. By direction and band, the masses run from about 0.54 to 4.0 or more, so one mass stands for them only roughly. The polaron's mass counts as no value, since at so strong a coupling it rises steeply with any error in α, and the carrier may trap itself.", "Each band within 0.12 eV of an edge is calculated out to 0.4 Å⁻¹ from it, and interpolated smoothly between the calculated directions. The conductivity mass is from the carriers' mean squared speed in those bands, by Boltzmann's weights. Their kT is set to two fifths of the phonons' energy, so that a parabolic band's current would be carried at that energy.", "For the coupling and the range of masses, a band is taken as a parabola in each direction, which understates α and the polaron's mass where it flattens further out. Where it doesn't reach the phonons' energy, the parabola is fitted where it comes nearest to that, and is rough. In the coupling, a split-off band counts by its Boltzmann factor at 300 K, or is left out if it's over 0.04 eV away and flat in some direction. A polaron's mass is the conductivity mass times the factor that Feynman's whole solution gives for the ellipsoid that best fits its band.", "The remaining notes are on the crystal's structure and ground state.", "Learned potentials relaxed some other structures of this formula and put them higher, and DFT didn't calculate them, so one may still be lower."]}, "run_times": {"this_property": ["r²SCAN+rVV10 finite-difference Γ-point phonons with their ground state (28 atoms, 12 k-points): 1.8 min on 16 vCPUs (AMD EPYC).", "r²SCAN DFPT permittivity and Born charges with their ground state (28 atoms, 12 k-points, further k-points of its own for the field's response): 1.9 min on 4 vCPUs (Intel Xeon 6975P-C).", "r²SCAN+rVV10 single point with band energies (28 atoms, 12 k-points, bands at 56 k-points): 15 s on 16 vCPUs (AMD EPYC).", "Together these used 41 vCPU-minutes."]}}